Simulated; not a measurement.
{"formula": "Mg2CdZnS4", "space_group": "I-42m", "property": "point defect", "of": {"defect": "Zn vacancy"}, "method": {"name": "r²SCAN supercell at one k-point, searched from several starting structures in PBEsol, corrected for its size, and set against HSE06's band edges", "program": "VASP 6.6.1, with our DFT code for the band edges and the permittivity, and pydefect 0.10.1 for the correction", "known_error": "This sort of defect wasn't checked systematically, but donors' levels deeper than 0.1 eV were 0.4 eV from measured ones on average, and anion vacancies' 0.6 eV, and localised holes were up to 0.8 eV too deep; formation energies were 0.5 eV off for Schottky and Frenkel pairs, nearly all in halides, and a like calculation of neutral oxygen vacancies was 0.8 eV off."}, "notes": ["Charges from +4 to −2 were calculated, in a supercell of 48 atoms whose images lie 10.6 Å apart. There, at one mean-value k-point, away from Γ, VASP relaxed 42 defect structures with PBEsol, and then, with r²SCAN, the best at each charge that the defect held. A relaxation stops, often at its first step in the second functional, once it is predicted to gain under 4 meV more in the first or 8 meV in the second, and that gain is counted. One that runs out of steps may have up to 50 meV left. The size correction (after Kumagai and Oba) uses a static permittivity of 7.4 to 7.5 by axis.", "The remaining notes are on the crystal's structure and ground state.", "The gap in r²SCAN is typically 20 to 30% too narrow, by our tests."], "caution": "Some of these results are doubtful; see the notes after them.", "structure": {"cell": {"a": 5.669, "c": 11.184}, "sites": [["Mg", "4d", 0, 0.5, 0.25], ["Cd", "2a", 0, 0, 0], ["Zn", "2b", 0, 0, 0.5], ["S", "8i", 0.2348, 0.2348, 0.3748]], "relaxed_in": "r²SCAN", "starting_structure": "a calculated one from the Alexandria database"}, "values": {"host_band_gap_eV": 3.46, "stable_charges": [3, 2, 0, -1, -2], "further_charges_may_be_stable": true, "transition_levels": [{"charges": "+3/+2", "above_valence_band_eV": 0.02, "below_conduction_band_eV": 3.44}, {"charges": "+2/0", "above_valence_band_eV": 0.82, "below_conduction_band_eV": 2.64}, {"charges": "0/-1", "above_valence_band_eV": null, "below_conduction_band_eV": null}, {"charges": "-1/-2", "above_valence_band_eV": 1.95, "below_conduction_band_eV": 1.51, "kind": "hole localised at the defect"}], "formation_energy_with_fermi_level_at_valence_band_top_eV": {"+4": 1.43, "+3": 1.19, "+2": 1.21, "0": 2.85, "-1": 3.82, "-2": 5.77}, "formation_energy_with_fermi_level_in_mid_gap_eV": 2.09, "growth_for_these_energies": {"favours_the_defect": "most", "chemical_potentials_from_elements_at_0_K_eV": {"Zn": -1.96}, "in_equilibrium_with": ["the phases into which the crystal would decompose, in its place", "elemental S", "solid ZnS from the Materials Project"]}, "opposite_growth": {"chemical_potentials_from_elements_at_0_K_eV": {"Zn": -0.34}, "in_equilibrium_with": ["the phases into which the crystal would decompose, in its place", "elemental Cd", "solid CdS from the Materials Project", "solid ZnS from the Materials Project"], "adds_to_formation_energy_eV": 1.62}, "unpaired_electrons": {"+3": 1, "+2": 0, "0": 0, "-1": 1, "-2": 0}, "capture_of_a_carrier": {"charge_before": -1, "captures": "electron", "zero_phonon_line_eV": 1.51, "relaxation_energy_eV": 0.55, "mean_phonon_energy_meV": 31, "huang_rhys_factor": 18.0, "classical_barrier_to_nonradiative_capture_eV": 0.41, "emission_peak_if_radiative_eV": 0.96, "emission_width_at_300_K_eV": 0.42}}, "ground_state": {"method": "r²SCAN", "program": "our DFT code", "energy_above_hull_meV_per_atom": 22, "magnetic_order": "none"}, "notes_on_the_results": {"notes": ["Aligned by the mean electrostatic potential, HSE06's valence-band top lies 0.44 eV below r²SCAN's, and its conduction-band bottom 0.12 eV above r²SCAN's, whose gap is 2.90 eV with the supercell's settings. Unless it is said below, a deep level stays put while those edges move, so its depth changes by that edge's shift.", "The level (+2/0) takes more than one electron at once, and there the charge +1 lies at most 0.82 eV higher (which is what a free hole adds to the charge of 0), so the size of any negative U isn't known. The level (0/−1) isn't settled, since if the localised hole comes out too deep, it comes out too near the valence band. The crossing (0/−2) doesn't depend on that, and lies 1.46 eV above the valence-band top. At the level (−1/−2) the hole is localised on a single S (one with 1 Cd and 2 Mg neighbours). Its energy is taken from the orbital that it empties, in the distorted cell with that orbital filled, since r²SCAN would spread it out, and moves with the valence-band top from r²SCAN to HSE06.", "At a charge of −2, its 4 nearest S (at first 2.35 Å away) move by under 0.05 Å on average. At a charge of 0, its 4 nearest S (at first 2.35 Å away) move by up to 0.5 Å inwards, and two S have formed a bond of 2.12 Å. At a charge of +2, one S atom nearby moves 2.2 Å, into the empty site, and then has 2 S at 2.09 Å. At a charge of +3, with one unpaired electron and 83% of the atoms' spin on two S, one S atom nearby moves 2.4 Å, into the empty site, and then has 2 S at 2.08 Å. At a charge of −1 the defect has the localised hole. 74% of its orbital is on one S. The S's 2 bonds to Mg, of 2.37 Å, lengthen by 0.10 Å, and its bond to Cd, of 2.46 Å, lengthens by 0.12 Å. The S moves 0.28 Å relative to those neighbours.", "At a charge of +4 it or the atoms near it can rearrange, but the best such structure that was found misses being stable by 0.25 eV where it comes nearest: one S atom nearby moves 2.0 Å, into the empty site, and then has 2 S at 2.00 to 2.09 Å, while one other S atom moves 1.8 Å towards the site, and 4 atoms have between them formed 3 S–S bonds of 2.00 to 2.10 Å.", "These energies put the crystal 22 meV per atom above its competing phases of other formulas, which is within the functional's error, so it is taken as level with them, which narrows the chemical potentials' range or fixes them.", "At a charge of −1 the defect can capture an electron from the conduction-band bottom, which frees 1.51 eV. The atoms then move, by 3.5 amu^½ Å in mass-weighted distance, and give 0.55 eV to phonons, so the emission peaks at 0.96 eV. Of that relaxation, 0.18 eV is the correction for the cell's size, mostly for the ions' polarisation beyond it. The motion and its forces are only those within the cell. By the forces that set off that motion, the phonons' mean energy is 31 meV, and so the Huang–Rhys factor is 18. That makes the band 0.31 eV wide at half its height in the cold, and 0.42 eV at 300 K. The two states' parabolas cross 0.41 eV up, which is the classical barrier to capture without light. Any error in HSE06's gap passes into these energies. Stiff modes rule the phonons' mean energy, so the Huang–Rhys factor is a lower bound. In our tests in GaN, this method's emission peaks were 0.15 to 0.9 eV too low.", "At a charge of 0 or above, the vacancy's holes can bond the anions around it in many ways. So further starting structures brought those anions together, or moved one towards the empty site. The most promising new structures, if any, were also relaxed in r²SCAN, and count where it finds them clearly lower. A still lower one isn't ruled out. That near the valence-band top, and at so high a charge, (+3/+2) may not lie in the gap at all, given the error of the correction for the cell's size.", "These numbers aren't settled, and are only for information. Counted from the valence-band top, the runs put the level (0/−1) at 0.97 eV.", "With the Fermi level less than 0.58 eV below the conduction-band bottom its energy is below zero, so it would form until it had pushed the Fermi level back.", "The size correction reaches 3.2 eV, so the energy at a charge of +4 and +3 is less sure. The level (+3/+2) lies inside r²SCAN's own valence band, and would leave the gap if it moved with that edge to HSE06's. Only the nearest neighbours are listed, so longer bonds may be left out. HSE06 often makes so wide a gap too narrow, by a few tenths of an eV or, in the widest, by over 2 eV, so levels may lie further from one edge or both than is given, and one just inside the true gap may be missed. The edges' error also passes into the formation energies of charged states, and of those with a shallow or localised carrier."]}, "run_times": {"this_property": ["Our DFT code, r²SCAN single point (8 atoms, 75 k-points): 8 s on 4 vCPUs (AMD EPYC).", "Our DFT code, HSE06 single point (8 atoms, 75 k-points): 28 s on 16 vCPUs (AMD EPYC).", "Our DFT code, r²SCAN single point with band energies (8 atoms, 5×5×5 k-mesh, bands at 4 k-points): 10 s on 4 vCPUs (AMD EPYC).", "Our DFT code, r²SCAN DFPT Γ-point phonons, permittivity and Born charges with their ground state (8 atoms, 75 k-points, further k-points of its own for the field's response): 15 s on 16 vCPUs (AMD EPYC).", "pydefect, finite-size charge corrections, 49 runs: 2 to 6 s each on 4 vCPUs, summing to 2.3 min.", "Its runs, timed or not, include those on the perfect crystal, and any on an element, but not those behind its hull of competing phases."]}}